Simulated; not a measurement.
{"molecule": "Ge(hmds)2", "what": "The cross section and rate for the ionisation of bis(bis(trimethylsilyl)amido)germanium by electrons, with its polarisability, in the gas", "formula": "C12H36GeN2Si4", "ligands": {"hmds": "bis(trimethylsilyl)amido"}, "about": "Each species is calculated as one molecule in vacuum, in its lowest form found. Molecules are chosen to fill series, and some have never been made.", "series": ["The ions of Ge(hmds)X, in the gas", "The ions of GeX2, in the gas", "The ions of GeF₂₋ₙ(hmds)ₙ, in the gas", "The ions of Ge(hmds)₂₋ₙ(OH)ₙ, in the gas"], "method": {"structure": "The lowest form found of the neutral, a singlet, from starts that the learned potential OrbMol-v2 proposed. It was relaxed in ωB97X-D3(BJ), in PySCF.", "cross_section": "The binary-encounter-Bethe (BEB) model of Kim and Rudd (Phys. Rev. A 50, 3954), a formula with no fitted constant, on the binding and kinetic energies of Hartree–Fock orbitals from PySCF 2.15.1. Those are in def2-TZVP. The level with the largest share (95%) of the orbital that ωB97X-D3(BJ)'s ion lacks is moved to ωB97M-V's vertical ionisation energy, as is any that lies above that, and the others keep Hartree–Fock's energies, which are often too deep. The rates depend strongly on those levels, so they're rougher than the peak. It's the total over all the ions that a collision gives, but leaves out excitation followed by autoionisation. Orbitals of like energies are listed together. Atoms beyond Ne have that basis uncontracted, and SBKJC core potentials, after Huo and Kim (Chem. Phys. Lett. 319, 576). Ionisation from those cores is left out.", "on_G₀W₀'s_levels": "The same sum, on ωB97X-D3(BJ)'s orbitals in that basis, with their binding energies from PySCF's G₀W₀ (density-fitted, by analytic continuation), and with no level moved. Each estimates a band of the photoelectron spectrum, without spin–orbit coupling, though beyond about 20 eV a real band often breaks up into satellites. Levels that DFT puts deeper than 40 eV only keep DFT's energies, and are marked so. A level's make-up is Löwdin's, in the free atoms' orbitals.", "dipole_and_polarisability": "ωB97M-V without its VV10 term, in PySCF, with all electrons in x2c-TZVPPall and diffuse functions. The polarisability is the electronic part alone, from the dipole in small static fields."}, "checks_against_measurements": ["On 13 measured peak cross sections of main-group molecules (etchants, CO2 and halides of Si, Ga, Ge and Sn), BEB on Hartree–Fock's levels is off by a mean of 1.54 Å² (20.6%), and it misses the limits that were set beforehand (20% in values, 50% in their differences, and 85% of those with the right sign). Its mean signed error is -9.8%, and its largest is 3.71 Å². Its differences between related molecules are 38% off, and 10 of the 11 that are clearly not zero have the right sign. On those 13, BEB on G₀W₀'s levels is off by 22.7%, and misses the limits too. On 7 more (alcohols, oxides of nitrogen and C2H2), which are too few to judge, the two are off by 12.5% and 20.6%, or 16.1% and 19.5% with a rough value for SiMe4.", "The rates, and the cross sections away from the peak, aren't checked.", "On 240 measured photoelectron bands up to 20 eV, of 50 small closed-shell molecules with no metal (matched in order), G₀W₀ is off by a mean of 0.24 eV (1.6%) and at most 1.0 eV, which passes the limit of 3% that was set beforehand. On 58 measured first bands of closed shells, many with heavy atoms, G₀W₀ is off by a mean of 0.15 eV (1.3%) and at most 0.5 eV, which passes the limit of 3% that was set beforehand. Radicals' aren't checked.", "On 16 measured polarisabilities (of hydrides, halides, three metallocenes and OsO4), ωB97M-V is off by a mean of 0.31 Å³ (3.6%), which passes the limit of 6% that was set beforehand, as do its trends. It had no case like this one, so this counts as unchecked."], "vertical_ionisation_energy_eV": {"ωB97M-V": 7.79, "PBE0-D3(BJ)": 7.44, "r²SCAN-D4": 7.28, "B2GP-PLYP-D3(BJ)": 7.65}, "Hartree–Fock_orbitals_[binding_eV,kinetic_eV,electrons]": [[8.6, 28.4, 2, "moved to the ionisation energy"], [10.2, 37.3, 2], [10.5, 33.6, 2], [11.4, 31.0, 6], [11.6, 28.8, 4], [11.8, 27.4, 2], [12.6, 30.3, 4], [13.0, 31.9, 4], [13.5, 31.2, 2], [14.2, 27.0, 14], [14.5, 26.1, 10], [15.0, 24.8, 8], [15.4, 23.5, 10], [15.9, 22.5, 6], [16.2, 21.5, 2], [16.5, 23.8, 2], [18.0, 24.4, 4], [18.7, 22.2, 2], [25.0, 33.0, 16], [26.0, 31.4, 4], [26.2, 28.5, 4], [29.5, 44.2, 2], [30.2, 41.4, 2], [304.6, 435.9, 24], [422.0, 601.9, 4]], "BEB_cross_section_Å²": {"8 eV": 0.0536, "10 eV": 0.584, "12 eV": 1.72, "15 eV": 5.95, "20 eV": 18.5, "30 eV": 36.3, "50 eV": 50.5, "70 eV": 53.2, "100 eV": 51.3, "200 eV": 40.0, "500 eV": 23.1, "1000 eV": 13.9}, "its_peak": {"eV": 72, "Å²": 53.2}, "BEB_rate_coefficient_for_Maxwellian_electrons_m³_per_s": {"kT = 2 eV": {"value": 1.2e-15, "with_the_methods'_highest_and_lowest_ionisation_energies": [1.2e-15, 1.5e-15]}, "kT = 3 eV": {"value": 9.7e-15, "with_the_methods'_highest_and_lowest_ionisation_energies": [9.7e-15, 1.1e-14]}, "kT = 5 eV": {"value": 6.6e-14, "with_the_methods'_highest_and_lowest_ionisation_energies": [6.6e-14, 6.8e-14]}, "kT = 10 eV": {"value": 3.6e-13, "with_the_methods'_highest_and_lowest_ionisation_energies": [3.6e-13, 3.6e-13]}}, "on_G₀W₀'s_levels": {"G₀W₀_levels_[binding_eV,kinetic_eV,electrons,make-up]": [[8.0, 32.7, 2, "40% N 2p, 21% Ge 4p"], [9.1, 38.3, 2, "50% N 2p, 32% C 2p"], [9.4, 33.6, 2, "39% N 2p, 31% C 2p"], [10.3, 33.6, 2, "55% C 2p"], [10.6, 30.6, 6, "67% C 2p"], [10.8, 28.4, 4, "66% C 2p"], [11.4, 30.8, 4, "42% C 2p, 28% N 2p"], [11.8, 32.3, 4, "38% C 2p, 32% N 2p"], [12.2, 31.7, 2, "35% N 2p, 34% C 2p"], [13.3, 27.6, 14, "58% C 2p, 38% H 1s"], [13.6, 26.6, 10, "58% C 2p, 36% H 1s"], [14.0, 25.4, 8, "58% C 2p, 31% H 1s"], [14.3, 23.8, 10, "58% C 2p, 33% H 1s"], [14.7, 22.6, 6, "55% C 2p, 29% H 1s"], [15.0, 21.6, 2, "57% C 2p, 23% H 1s"], [15.0, 24.4, 2, "49% C 2p"], [16.1, 24.4, 4, "33% N 2p, 30% C 2p"], [16.6, 21.9, 2, "44% N 2p, 28% Ge 4s"], [21.8, 33.8, 16, "51% C 2s, 38% H 1s"], [22.5, 32.7, 4, "46% C 2s, 32% H 1s"], [22.8, 28.5, 4, "47% C 2s, 32% H 1s"], [24.5, 42.9, 2, "55% N 2s"], [25.0, 40.0, 2, "53% N 2s"], [278.7, 435.5, 24, "99% C 1s", "DFT's"], [390.9, 601.4, 4, "100% N 1s", "DFT's"]], "BEB_cross_section_Å²": {"10 eV": 0.665, "12 eV": 2.85, "15 eV": 9.51, "20 eV": 24.4, "30 eV": 44.5, "50 eV": 59.2, "70 eV": 61.3, "100 eV": 58.5, "200 eV": 45.0, "500 eV": 25.7, "1000 eV": 15.4}, "its_peak": {"eV": 68, "Å²": 61.3}, "BEB_rate_coefficient_for_Maxwellian_electrons_m³_per_s": {"kT = 2 eV": 1.7e-15, "kT = 3 eV": 1.4e-14, "kT = 5 eV": 8.7e-14, "kT = 10 eV": 4.5e-13}, "agreement": "Its first level, at 8.01 eV, is 3% above ωB97M-V's vertical ionisation energy. Its peak is 15% above that on Hartree–Fock's levels, and its rate at kT = 3 eV is 40% above theirs."}, "in_ωB97M-V": {"dipole_moment_D": 0.18, "mean_polarisability_Å³": 42.5}, "atoms_in_ωB97X-D3(BJ)_Å": "Ge 0.000 0.000 0.000; C -2.387 -0.718 2.438; Si -2.602 -1.652 0.829; C -4.317 -1.347 0.134; C -2.523 -3.467 1.307; N -1.335 -1.266 -0.301; Si -0.922 -2.376 -1.588; C -2.464 -3.067 -2.397; C 0.169 -3.775 -0.990; C 0.029 -1.462 -2.923; H -2.444 0.371 2.327; H -1.414 -0.963 2.894; H -3.170 -1.041 3.143; H -5.069 -1.513 0.923; H -4.538 -2.046 -0.686; H -4.452 -0.328 -0.250; H -3.321 -3.679 2.038; H -2.665 -4.150 0.457; H -1.559 -3.708 1.782; H -3.073 -3.682 -1.720; H -2.167 -3.703 -3.247; H -3.098 -2.257 -2.789; H 1.076 -3.370 -0.512; H 0.488 -4.405 -1.837; H -0.338 -4.420 -0.259; H 1.009 -1.101 -2.572; H 0.214 -2.146 -3.768; H -0.538 -0.601 -3.308; C 0.937 1.345 2.825; Si -0.014 2.489 1.681; C -1.165 3.500 2.757; C 1.237 3.608 0.853; N -0.915 1.538 0.523; Si -2.250 2.237 -0.351; C -3.822 2.325 0.668; C -1.842 3.994 -0.873; C -2.573 1.317 -1.950; H 1.435 1.946 3.604; H 0.270 0.631 3.332; H 1.719 0.775 2.300; H -1.734 4.256 2.197; H -0.570 4.029 3.519; H -1.883 2.851 3.284; H 0.764 4.373 0.220; H 1.914 3.015 0.217; H 1.852 4.125 1.608; H -4.118 1.355 1.090; H -3.711 3.033 1.502; H -4.651 2.684 0.035; H -1.653 4.671 -0.028; H -0.958 4.015 -1.531; H -2.692 4.405 -1.442; H -1.675 1.338 -2.590; H -3.378 1.832 -2.499; H -2.861 0.270 -1.806", "run_times": ["ωB97X-D3(BJ) relaxations of a neutral species, with its vibrations, and its single points in four functionals and with spin–orbit coupling, and its ions at that structure, its Hartree–Fock orbitals and its dipole in small fields, in PySCF (55 atoms): 12,030 s on 32 vCPUs (AMD EPYC).", "ωB97X-D3(BJ) single points of a neutral and its cation, with the neutral's Hartree–Fock orbitals and G0W0 levels, in PySCF (55 atoms): 2,723 s on 60 vCPUs (Intel Xeon)."]}